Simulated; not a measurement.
{"formula": "BiVO4", "space_group": "C2", "property": "dielectric response", "method": {"name": "r²SCAN perturbation theory, at 0 K", "program": "dft", "known_error": "In our tests of r²SCAN on salts of Pb or Bi, without spin–orbit coupling, the static permittivity was typically 17% from the measured one and up to 68% (12 crystals), and no electronic permittivity under 10 was compared with a measurement."}, "notes": ["r²SCAN can greatly overstate the polar distortion of a salt of Pb or Bi, and the frequencies and the static permittivity may then be well off.", "The indices and the reflectance, at normal incidence, hold well below the gap and above the vibrations, and the polarisability is by Clausius and Mossotti's relation. A single permittivity is a mean over directions, and the single index and the reflectance follow from the mean electronic permittivity. The principal indices are listed lowest first, and the birefringence is their spread.", "Tensors have x along a and y in the plane of a and b, and a Born tensor is that of the atom at its site's listed position, with a row for each direction of the field. An element's sites are numbered in the structure's order.", "The listed frequencies are harmonic, at Γ and transverse, with each degenerate set given once. Stability away from Γ wasn't calculated.", "The static permittivity is for a cell that keeps its shape, so it leaves out any part from a piezoelectric strain.", "The remaining notes are on the crystal's structure and ground state.", "With spin–orbit coupling a gap in r²SCAN is usually too narrow, so it needn't be nearer the real one than the gap without."], "caution": "Some of these results are doubtful; see the notes after them.", "values": {"static_permittivity": 17.3, "electronic_permittivity": 4.53, "ionic_permittivity": 12.7, "refractive_index": 2.13, "principal_refractive_indices": [2.007, 2.072, 2.293], "birefringence": 0.287, "reflectance_below_the_gap": 0.13, "electronic_polarisability_Å3_per_formula_unit": 12.0, "static_permittivity_tensor": [[21.5, 0, 11.0], [0, 7.61, 0], [11.0, 0, 22.6]], "electronic_permittivity_tensor": [[4.81, 0, 0.48], [0, 4.03, 0], [0.48, 0, 4.75]], "born_charges_e": [{"site": "Bi", "mean": 4.71, "tensor": [[5.17, 0, 1.56], [0, 3.83, 0], [0.03, 0, 5.12]]}, {"site": "V", "mean": 4.13, "tensor": [[4.41, 0, -0.71], [0, 3.75, 0], [1.45, 0, 4.24]]}, {"site": "O1", "mean": -2.24, "tensor": [[-1.72, -1.11, 0.51], [-0.96, -2.21, 1.35], [0.67, 1.83, -2.78]]}, {"site": "O2", "mean": -2.18, "tensor": [[-3.07, -1.17, -0.94], [-1.18, -1.57, -0.03], [-1.41, -0.18, -1.9]]}], "infrared_active_frequencies_cm-1": [129, 141, 164, 179, 232, 273, 285, 355, 371, 408, 442, 727, 770, 797, 861], "permittivity_that_each_adds": [7.86, 1.18, 0.4, 0.11, 0.85, 0.05, 0.13, 0.13, 0.09, 0.07, 0.28, 0.63, 0.44, 0.5, 0.0], "other_optical_frequencies_cm-1": [], "highest_polar_longitudinal_frequency_cm-1": 922}, "measured": ["Measured on BiVO4 (monoclinic fergusonite-type (scheelite-derived), C2/c): highest zone-centre phonon 830 cm⁻¹ (single crystal, 300 K, Raman spectroscopy).", "Measured on BiVO4 (C2/c): highest zone-centre phonon 831 cm⁻¹ (295 K, Raman scattering).", "Measured on BiVO4 (phase not stated): refractive index 2.45 (single crystal, at 670 nm, mean refractive index).", "Measured on BiVO4 (C2/c): static permittivity 68 (ceramic, microwave frequency).", "Measured on BiVO4 (monoclinic scheelite): static permittivity 68 (ceramic, at microwave frequency)."], "structure": {"cell": {"a": 7.734, "b": 5.485, "c": 5.263, "beta": 123.84}, "sites": [["Bi", "2a", 0, 0, 0], ["V", "2b", 0, 0.4327, 0.5], ["O", "4c", 0.1212, 0.2621, 0.8354], ["O", "4c", 0.193, 0.6101, 0.5433]], "relaxed_in": "r²SCAN", "starting_structure": "a calculated one from the Materials Project"}, "ground_state": {"method": "r²SCAN", "program": "dft", "energy_above_hull_meV_per_atom": 51, "magnetic_order": "none"}, "notes_on_the_results": {"notes": ["The k-mesh may be coarse for the vibrations. It wasn't refined further, since a small error in their forces would change the static permittivity by under 4%.", "Of the 12.7 that the ions add to the mean permittivity, 7.86 comes from the vibration at 129 cm⁻¹ (kinetic energy 45% O, 35% Bi and 21% V) and 1.18 from that at 141 cm⁻¹ (54% O, 27% Bi and 19% V). The polar vibrations' mean frequency, weighted by what each adds and taken over inverse squares, is 149 cm⁻¹.", "The lowest optical vibration's kinetic energy is 45% O, 35% Bi and 21% V, and the highest one's 97% O.", "The remaining notes are on the crystal's structure and ground state.", "The crystal lies 51 meV per atom above another structure of this formula, one from the Materials Project in space group I4_1/a.", "Without spin–orbit coupling, a wide gap in r²SCAN of an oxide of Bi is typically within about 10% of the measured edge of absorption."]}, "run_times": {"this_property": ["r²SCAN DFPT Γ-point phonons, permittivity and Born charges with their ground state (6 atoms, 100 k-points, further k-points of its own for the field's response): 8 s on 16 vCPUs (AMD EPYC)."]}}